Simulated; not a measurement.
{"formula": "Ga3AlP4", "space_group": "P-43m", "property": "core-level binding energy in X-ray photoemission", "of": {"line": "P 2p3/2"}, "method": {"name": "HSE06 without the valence electrons' spin–orbit coupling, with a core electron taken out of one atom in a supercell of 32 atoms, and the valence electrons relaxed (ΔSCF)", "program": "dft", "known_error": "In our tests without moments, this calculation in HSE06 missed 25 measured lines of B to Ti by 0.45 eV on average, mostly on the low side."}, "notes": ["The hole leaves the supercell charged. The DFT code adds 0.27 eV for its periodic images, with the electrons' permittivity of 8.8 that it gives in r²SCAN.", "Counted from the valence band's top, an energy tells as much of that top as of the atom's charge, and a spectrum that is counted from the Fermi level would lie higher.", "The energies are the calculation's own, with no measured line to set their scale. In the supercell, the DFT code's search for a lower state of the electrons was off. Satellites, vibrations and surfaces are left out.", "The remaining notes are on the crystal's structure and ground state.", "The gap in r²SCAN is typically 20 to 30% too narrow, by our tests."], "values": {"binding_energy_from_the_valence_band_top_eV": 127.79, "counted_from": "the valence band's top"}, "structure": {"cell": {"a": 5.46}, "sites": [["Ga", "3c", 0, 0.5, 0.5], ["Al", "1a", 0, 0, 0], ["P", "4e", 0.25, 0.25, 0.25]], "relaxed_in": "r²SCAN", "starting_structure": "an ordered model of a disordered alloy, made by putting other elements into a structure from the Materials Project or the Crystallography Open Database and relaxing it with the learned potential PET-OMat"}, "ground_state": {"method": "r²SCAN", "program": "dft", "energy_above_hull_meV_per_atom": 3, "magnetic_order": "none"}, "notes_on_the_results": {"notes": ["The same calculation in plain r²SCAN gives 129.88 eV. Part of that difference is the core's own, and alike in all of the element's crystals."]}, "run_times": {"this_property": ["HSE06 single point (8 atoms, 108 k-points): 14 s on 16 vCPUs (AMD EPYC).", "r²SCAN DFPT permittivity and Born charges with their ground state (8 atoms, 108 k-points, 256-point k-mesh for the density and further k-points of its own for the field's response): 27 s on 4 vCPUs (AMD EPYC).", "pydefect, image-charge correction: 3 s on 4 vCPUs (AMD EPYC).", "HSE06 ΔSCF core-level binding energy from a ground state and a spin-polarised core-hole run (32 atoms, 3×3×3 k-mesh): 11 min on 16 vCPUs (AMD EPYC).", "r²SCAN single point (8 atoms, 108 k-points): 5 s on 4 vCPUs (AMD EPYC).", "r²SCAN ΔSCF core-level binding energy from a ground state and a spin-polarised core-hole run (32 atoms, 3×3×3 k-mesh): 28 s on 16 vCPUs (AMD EPYC).", "Together these used 3.1 vCPU-hours."]}}